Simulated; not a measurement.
{"formula": "CrPtB", "space_group": "Cmcm", "property": "relaxed structure and formation energy", "method": {"name": "r²SCAN", "program": "dft", "known_error": "On magnetic metals in our tests, it missed measured formation enthalpies by 0.08 eV per atom and volumes by 2% on average. Its competing phases and elements may have used any of our builds. Put on one zero, their energies agreed within 0.13 meV per atom in nine of ten, but about one magnetic run in fifty ended in another state."}, "notes": ["A learned potential took the relaxation's first steps, and DFT finished it. No distortion of lower symmetry was looked for, except any that an order of spins or orbitals brings, so the crystal may be unstable against one.", "The values with spin–orbit coupling rest on a further run, with no atom moved and the spins started along c. All the others leave it out.", "The hull is built from a list of measured and predicted phases of these elements, in the same method. Most of those were relaxed by a learned potential and then loosely by DFT, which in a few left the potential's cell as it was.", "In our tests the cohesive energies of 22 transition metals missed by 0.4 eV per atom on average, and a compound carries its elements' errors in proportion.", "The states at the Fermi level are averaged over about 0.1 eV.", "Our list of phases has no other structure of this formula, so none was compared.", "r²SCAN puts the magnetic metals Cr, Fe and Co too low in energy beside many of their compounds, so one that has been made can seem unstable, most of all where that element is among its competing phases. In our tests, the formation energies of CoSb, Co₂P, Zr₂Co, HfCo₂, FeGe, FeSi and Cr₃Si lay about 0.1 to 0.2 eV per atom above measured ones, but those of Pt's alloys with Cr or Fe (CrPt₃, FePt, FePt₃ and Fe₃Pt) lay about as far below.", "r²SCAN can give a metal moments that are too large, or that the real one lacks, and can choose the wrong order."], "values": {"formation_energy_eV_per_atom": -0.346, "energy_above_hull_meV_per_atom": 44, "cohesive_energy_eV_per_atom": 5.47, "band_gap_eV": 0.0, "states_at_fermi_level_per_eV_per_atom": 0.42, "unenhanced_sommerfeld_coefficient_mJ_per_K2_per_mol_of_atoms": 0.99, "density_g_per_cm3": 12.63, "volume_Å3_per_atom": 11.3, "magnetic_order": "antiferromagnetic", "kind_of_order_is_decided_in_this_method": true, "net_moment_μB_per_formula_unit": 0.0, "formation_energy_with_spin_orbit_eV_per_atom": -0.336, "band_gap_with_spin_orbit_eV": 0.0, "states_at_fermi_level_with_spin_orbit_per_eV_per_atom": 0.44, "dimensions_of_bonding": 3, "is_polar": false, "nearest_neighbours_Å": {"B–B": 1.74, "Pt–B": 2.15, "Cr–B": 2.28}, "neighbours": {"Cr": "6 B (2 at 2.28 and 4 at 2.30 Å), 4 Cr (2 at 2.61 and 2 at 2.92 Å) and 4 Pt at 2.70 Å", "Pt": "1 B at 2.15 Å, 4 Cr at 2.70 Å and 6 Pt (4 at 2.80 and 2 at 2.92 Å)", "B": "2 B at 1.74 Å (115° apart), 1 Pt at 2.15 Å and 6 Cr (2 at 2.28 and 4 at 2.30 Å)"}, "lowest_mixture_of_other_formulas": [{"formula": "CrB", "space_group": "I4_1/amd", "share_of_atoms": 0.444, "formation_energy_eV_per_atom": -0.424, "structure_is_from": "the Materials Project"}, {"formula": "Pt2B", "space_group": "Pnnm", "share_of_atoms": 0.333, "formation_energy_eV_per_atom": -0.285, "structure_is_by_analogy": true}, {"formula": "CrPt", "space_group": "P4/mmm", "share_of_atoms": 0.222, "formation_energy_eV_per_atom": -0.477, "structure_is_from": "the Materials Project"}], "energy_above_that_mixture_meV_per_atom": 44}, "structure": {"cell": {"a": 3.346, "b": 13.866, "c": 2.923}, "sites": [["Cr", "4c", 0, 0.0778, 0.25], ["Pt", "4c", 0, 0.3115, 0.25], ["B", "4c", 0, 0.4662, 0.25]], "relaxed_in": "r²SCAN", "before_relaxation": {"source": "a calculated one from the Alexandria database", "space_group": "Cmcm", "cell": {"a": 3.11, "b": 14.836, "c": 2.853}, "sites": [["Cr", "4c", 0, 0.0719, 0.25], ["Pt", "4c", 0, 0.3146, 0.25], ["B", "4c", 0, 0.4667, 0.25]]}}, "notes_on_the_results": {"notes": ["The formation energy is relative to antiferromagnetic bcc Cr, fcc Pt and α-rhombohedral B."]}, "run_times": {"relaxation_and_ground_state": ["The learned potential PET-OMat, first guess at the structure, which DFT may not use (6 atoms): 10 s on 4 vCPUs (AMD EPYC).", "r²SCAN single point, 25 runs: from 7 s (6 atoms, 128 k-points, spin-polarised) to 41 s (6 atoms, 1,404 k-points, spin-polarised) on 4 vCPUs (AMD EPYC), summing to 7.7 min.", "r²SCAN single point, 21 runs (spin-polarised): from 8 s (6 atoms, 1,600 k-points, light settings) to 92 s (24 atoms, 400 k-points, light settings) on 16 vCPUs (AMD EPYC), summing to 7.0 min.", "r²SCAN relaxation, 6 runs (spin-polarised): from 15 s (6 atoms, 1,280 k-points, 4 steps) to 21 s (12 atoms, 320 k-points, 9 steps) on 16 vCPUs (AMD EPYC), summing to 1.7 min.", "r²SCAN single point with band energies (6 atoms, 1,404 k-points, bands at 496 k-points, spin-polarised): 26 s on 16 vCPUs (AMD EPYC).", "r²SCAN single point with density of states (6 atoms, 324 k-points, 2,592-point k-mesh for the density of states, spin-polarised): 13 s on 16 vCPUs (AMD EPYC).", "r²SCAN+SOC single point with density of states (6 atoms, 324 k-points, 2,592-point k-mesh for the density of states): 40 s on 16 vCPUs (AMD EPYC).", "Together these used 3.2 vCPU-hours."]}}